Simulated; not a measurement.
{"formula": "Ta3WCr8", "space_group": "P3m1", "property": "electric field gradients and quadrupole couplings", "method": {"name": "r²SCAN", "program": "dft", "known_error": "In our tests on 74 crystals, 83 quadrupole couplings of various elements lay typically 10% from the measured ones, and within 25% four times in five, though small ones can be far off."}, "notes": ["The gradients are for atoms at rest. Vzz is the tensor's principal value of largest size. A coupling is the size of eQVzz/h, for the isotope's tabulated quadrupole moment Q (Stone, IAEA, INDC(NDS)-0833, 2021). A site's number counts its element's sites in the structure's order.", "Spin–orbit coupling is left out, which can move the gradients at and beside Ta and W. In our tests it moved some heavy elements' by next to nothing, and Bi's in Bi₂Se₃ by over half.", "We haven't compared a gradient at W with measurement, so the known error doesn't cover it.", "The remaining notes are on the crystal's structure and ground state.", "r²SCAN puts the magnetic metals Cr, Fe and Co too low in energy beside many of their compounds, so one that has been made can seem unstable, most of all where that element is among its competing phases."], "caution": "Some of these results are doubtful; see the notes after them.", "values": {"sites": {"Ta1": {"Vzz_1e21_V_per_m2": 2.62, "asymmetry": 0.0, "isotope": "181Ta", "quadrupole_coupling_size_MHz": 201, "highest_NQR_line_MHz": 43.1}, "Ta2": {"Vzz_1e21_V_per_m2": 1.96, "asymmetry": 0.0, "isotope": "181Ta", "quadrupole_coupling_size_MHz": 150, "highest_NQR_line_MHz": 32.1}, "Ta3": {"Vzz_1e21_V_per_m2": 1.5, "asymmetry": 0.0, "isotope": "181Ta", "quadrupole_coupling_size_MHz": 115, "highest_NQR_line_MHz": 24.7}, "W": {"Vzz_1e21_V_per_m2": 0.48, "asymmetry": 0.0}, "Cr1": {"Vzz_1e21_V_per_m2": -3.39, "asymmetry": 0.0, "Vzz_axis": "along c", "isotope": "53Cr", "quadrupole_coupling_size_MHz": 12.3, "highest_NQR_line_MHz": 6.14}, "Cr2": {"Vzz_1e21_V_per_m2": -3.97, "asymmetry": 0.0, "Vzz_axis": "along c", "isotope": "53Cr", "quadrupole_coupling_size_MHz": 14.4, "highest_NQR_line_MHz": 7.2}, "Cr3": {"Vzz_1e21_V_per_m2": 1.9, "asymmetry": 0.28, "Vzz_axis": "at right angles to c", "isotope": "53Cr", "quadrupole_coupling_size_MHz": 6.88, "highest_NQR_line_MHz": 3.48}, "Cr4": {"Vzz_1e21_V_per_m2": 2.0, "asymmetry": 0.41, "Vzz_axis": "at right angles to c", "isotope": "53Cr", "quadrupole_coupling_size_MHz": 7.26, "highest_NQR_line_MHz": 3.73}}}, "structure": {"cell": {"a": 4.849, "c": 7.947}, "sites": [["Ta", "1a", 0, 0, 0], ["Ta", "1a", 0, 0, 0.3829], ["Ta", "1b", "1/3", "2/3", 0.5053], ["W", "1b", "1/3", "2/3", 0.8854], ["Cr", "1c", "2/3", "1/3", 0.4444], ["Cr", "1c", "2/3", "1/3", 0.9418], ["Cr", "3d", 0.4965, 0.5035, 0.1919], ["Cr", "3d", 0.8365, 0.1635, 0.6946]], "relaxed_in": "r²SCAN", "starting_structure": "a calculated one from the Alexandria database"}, "ground_state": {"method": "r²SCAN", "program": "dft", "energy_above_hull_meV_per_atom": 147, "magnetic_order": "none"}, "notes_on_the_results": {"notes": ["By Löwdin's projections, Cr1's d orbitals hold 5.24 electrons, and dxy + dx²−y² − (dxz + dyz)/2 − dz² is −0.09, with z along the axis of Vzz; Cr2's d orbitals hold 5.24 electrons, and dxy + dx²−y² − (dxz + dyz)/2 − dz² is −0.14, with z along the axis of Vzz; Cr4's d orbitals hold 5.23 electrons, and dxy + dx²−y² − (dxz + dyz)/2 − dz² is +0.07, with z along the axis of Vzz. These counts move charge from anions to cations, so they compare only between sites with like neighbours, and to about 0.03 electron. A positive imbalance makes Vzz more positive, but uneven p orbitals, which aren't counted, often outweigh it.", "At Ta1, Ta2, Ta3 and W, a coarser mesh of k-points may change the gradient by up to a quarter, or by 0.04 × 10²¹ V/m² where it is small."]}, "run_times": {"this_property": ["r²SCAN single point with electric field gradients (12 atoms, 1,352 k-points): 22 s on 16 vCPUs (AMD EPYC).", "r²SCAN single point with electric field gradients (12 atoms, 700 k-points): 43 s on 4 vCPUs (AMD EPYC).", "r²SCAN single point (12 atoms, 700 k-points): 81 s on 4 vCPUs (AMD EPYC).", "Together these used 14 vCPU-minutes."]}}